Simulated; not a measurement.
{"formula": "BaIn2Se2S2", "space_group": "Cccm", "property": "large polarons", "method": {"name": "r²SCAN+rVV10, by Fröhlich's model and Feynman's solution of it, from the band masses, the Born charges and the vibrations at Γ, with the response to a field in r²SCAN", "program": "dft", "known_error": "In our tests on six simple semiconductors and halides, the electrons' coupling lay within 20% of the value that follows from measurements in five (listed by Devreese, arXiv:cond-mat/0004497) and was half of it in CuCl (whose measured phonon we took from memory), and holes, edges of d or f bands and compounds of Pb, Bi or Po weren't tested."}, "notes": ["Spin–orbit coupling is left out. Where an edge is made of the levels of In or Se, other than s levels, it can change that carrier's mass severalfold, and the other values change with the mass.", "Masses are in electron masses, at the polar phonons' energy from each band edge, and α is the Fröhlich coupling. The model leaves out short-range forces, which can trap a carrier whatever its α.", "Here k is in the reciprocal vectors of the cell that is given.", "The remaining notes are on the crystal's structure and ground state.", "The gap in r²SCAN+rVV10 is typically 20 to 30% too narrow, by our tests."], "values": {"electron_frohlich_coupling": 0.992, "electron_polaron_binding_meV": 27, "electron_polaron_mass_m_e": 0.33, "hole_frohlich_coupling": 1.96, "hole_polaron_binding_meV": 54, "hole_polaron_mass_m_e": 1.5, "mean_longitudinal_polar_phonon_meV": 27}, "structure": {"cell": {"a": 6.68, "b": 11.146, "c": 11.118}, "sites": [["Ba", "4a", 0, 0, 0.25], ["In", "8l", 0.0035, 0.2711, 0], ["Se", "8k", 0.25, 0.25, 0.3236], ["S", "8l", 0.2212, 0.0834, 0]], "relaxed_in": "r²SCAN+rVV10", "starting_structure": "a calculated one, made by putting other elements into a structure from the Materials Project or the Crystallography Open Database and relaxing it with the learned potential PET-OMat"}, "ground_state": {"method": "r²SCAN+rVV10", "program": "dft", "energy_above_hull_meV_per_atom": 13, "magnetic_order": "none"}, "notes_on_the_results": {"notes": ["ε∞ is 5.31 and ε₀ is 9.19, and 1/ε∞ − 1/ε₀, as a mean over directions, is 0.0799. The longitudinal polar modes that screen most lie between 17 and 40 meV.", "Electrons, at Γ: the conductivity mass is 0.28, and α uses ⟨√m⟩² = 0.28. Summed over the polar modes, α is 0.99, and with a mean phonon of 27 meV the length √(ħ/2mω) is 22.4 Å. The polaron is bound by 26.9 meV, and its mass is 0.33. Another valley at a point near k = (0.51, 0, 0), 0.14 eV further from the gap, is left out.", "Holes, at Γ: the conductivity mass is 0.81, and α uses ⟨√m⟩² = 1.1. Summed over the polar modes, α is 1.96, and with a mean phonon of 27 meV the length √(ħ/2mω) is 11.4 Å. The polaron is bound by 53.8 meV, and its mass is 1.5. With the band's anisotropy, the coupling is taken to add to the polaron's mass as α = 3.07 would in a round band. By direction and band, the masses run from about 0.27 to 5.2 or more, so one mass stands for them only roughly."]}, "run_times": {"this_property": ["r²SCAN+rVV10 finite-difference Γ-point phonons with their ground state (14 atoms, 48 k-points): 1.8 min on 16 vCPUs (Intel Xeon).", "r²SCAN DFPT permittivity and Born charges with their ground state (14 atoms, 48 k-points, further k-points of its own for the field's response): 40 s on 16 vCPUs (AMD EPYC).", "r²SCAN+rVV10 single point with band energies (14 atoms, 24 k-points, bands at 56 k-points): 11 s on 16 vCPUs (AMD EPYC).", "r²SCAN+rVV10 single point with band energies, 3 runs (14 atoms, 24 k-points, bands at 8 k-points): 13 to 14 s each on 4 vCPUs (Intel Xeon), summing to 41 s.", "Together these used 46 vCPU-minutes."]}}